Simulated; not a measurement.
{"formula": "Y2Cu2Au", "space_group": "P4/mbm", "property": "orbital make-up of the electronic states", "method": {"name": "r²SCAN, with Löwdin's projections of the states", "program": "our DFT code", "known_error": "In our tests on 61 crystals, our DFT code and VASP agreed within 0.05 eV on a centre and 1 point on a share nine times in ten, but another choice of orbitals often changes a share by 10 to 60% of itself, and typically moves a centre by 0.1 eV, or by 0.3 for an early metal's d and 0.7 for a metal's p."}, "notes": ["Our DFT code projects the states on free atoms' orbitals, made orthogonal by Löwdin's method, and our own script averages over energy, so counts and shares are approximate.", "A shell's centre is the mean energy of the middle 80% of its filled states, over all its element's atoms, and its marks are the means around their 10% and 90% points. Its count includes its share of the bonds, so a formally empty shell has one too.", "Energies are from the Fermi level, and states are counted down to −12 eV, or −17 for Y 4d. A shell may have gaps between its marks, so its centre is a mean and needn't be a level. Weight in a distant band can pull a mark far out, and the centre too.", "Densities of states are of both spins, and are converged to about 5%, except beside narrow peaks and in dips. Those at the Fermi level are averaged over about 0.1 eV, so beside a steep edge they take in its tail.", "The rest of the states lies in shells that aren't named, such as most elements' outer s, or in no orbital, as between the atoms. Most metals' empty p shells aren't projected on, so their neighbours' counts and shares take in part of that weight.", "The d shell of Y is wide enough to take in part of the neighbours' states, so its weight in the filled states and at the Fermi level can be too high.", "These states are calculated without spin–orbit coupling, which would split Au 5d."], "values": {"filled_shells": {"Y 4d": {"electrons_per_atom": 2.2, "centre_eV": -2.3, "lower_mark_eV": -5.1, "upper_mark_eV": -0.2}, "Cu 3d": {"electrons_per_atom": 9.7, "centre_eV": -3.46, "lower_mark_eV": -4.3, "upper_mark_eV": -2.8}, "Au 5d": {"electrons_per_atom": 9.6, "centre_eV": -4.7, "lower_mark_eV": -5.3, "upper_mark_eV": -3.4}}, "states_at_the_fermi_level_per_eV_per_atom": 0.78, "mean_states_per_eV_per_atom_in_ranges_from_the_fermi_level": {"−1.5 to 0 eV": 0.47, "−0.3 to 0 eV": 0.7, "0 to 0.3 eV": 0.78, "0 to 1.5 eV": 0.69}, "shares_at_the_fermi_level_percent": {"Y 4d": 63, "Cu 3d": 4, "Au 5d": 1, "the rest": 32}, "states_at_the_fermi_level_per_eV_per_atom_of_its_element": {"Y 4d": 1.22, "Cu 3d": 0.079, "Au 5d": 0.057}}, "structure": {"cell": {"a": 7.291, "c": 3.729}, "sites": [["Y", "4g", 0.1822, 0.6822, 0], ["Cu", "4h", 0.3831, 0.8831, 0.5], ["Au", "2b", 0, 0, 0.5]], "relaxed_in": "r²SCAN", "starting_structure": "a calculated one from the Alexandria database"}, "ground_state": {"method": "r²SCAN", "program": "our DFT code", "energy_above_hull_meV_per_atom": 85, "magnetic_order": "none"}, "notes_on_the_results": {"notes": ["Within 1.5 eV of the Fermi level the density of states, per eV and atom and averaged over about 0.1 eV, is highest (0.81) at +0.05 eV. Within 1.5 eV of the Fermi level it is lowest (0.31) at the lower end of that range."]}, "run_times": {"this_property": ["Our DFT code, r²SCAN single point with density of states (10 atoms, 250 k-points, 1,458-point k-mesh for the density of states): 13 s on 16 vCPUs (AMD EPYC)."]}}